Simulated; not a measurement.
{"formula": "Tl2MnSnTe4", "space_group": "I-42m", "property": "band gap and magnetic moments under pressure", "method": {"name": "r²SCAN+rVV10, from cells of slightly less and more volume with the shape and atoms relaxed, at 0 K", "program": "dft", "known_error": "In our tests of r²SCAN on nine mostly stiff crystals without moments, the gap's dE/d ln V was on average 1.0 eV from the measured one and its dE/dP 7 meV per GPa, though a soft crystal's error per GPa can be many times that, and those tests say nothing of a magnet's slopes."}, "notes": ["The slopes leave out spin–orbit coupling, which can change them.", "The remaining notes are on the crystal's structure and ground state.", "Without a U, the gap in r²SCAN+rVV10 of a compound with moments on an open d shell can be several times too narrow.", "With spin–orbit coupling a gap in r²SCAN+rVV10 is usually too narrow, so it needn't be nearer the real one than the gap without.", "r²SCAN+rVV10 can choose the wrong magnetic order, or give one to a crystal that really has none."], "structure": {"cell": {"a": 8.52, "c": 7.067}, "sites": [["Tl", "4c", 0, 0.5, 0], ["Mn", "2a", 0, 0, 0], ["Sn", "2b", 0, 0, 0.5], ["Te", "8i", 0.1774, 0.1774, 0.2491]], "relaxed_in": "r²SCAN+rVV10", "starting_structure": "a measured one from the Crystallography Open Database"}, "values": {"gap_slope_with_pressure_meV_per_GPa": -167, "gap_slope_with_log_volume_eV": 4.45, "least_direct_gap_slope_with_log_volume_eV": 3.28, "log_moment_slope_with_log_volume": 0.07, "hydrostatic_bulk_modulus_GPa": 26.7}, "ground_state": {"method": "r²SCAN+rVV10", "program": "dft", "energy_above_hull_meV_per_atom": 0, "band_gap_eV": 0.7, "band_gap_with_spin_orbit_eV": 0.58, "magnetic_order": "antiferromagnetic"}, "notes_on_the_results": {"notes": ["With 2% less and more volume (steps of 0.02 in ln V), and the shape and atoms relaxed, in the same magnetic order, the pressure changes by +0.56 and −0.51 GPa, which is a bulk modulus of 26.7 GPa. Each 1% of volume changes a by 0.39% and c by 0.22%.", "The r²SCAN+rVV10 gap changes by −92 meV when squeezed and by +86 meV when stretched, so dE/d ln V is 4.45 eV and dE/dP is −166.8 meV per GPa.", "The least direct gap changes by −67 meV when squeezed and by +64 meV when stretched, so its dE/d ln V is 3.28 eV and its dE/dP is −123.1 meV per GPa.", "The integral of the spin density's size, which is 0.62 μB per atom, changes by −0.15% when squeezed and by +0.14% when stretched, so d ln m/d ln V is 0.07."]}, "run_times": {"this_property": ["r²SCAN+rVV10 relaxation in a fixed cell, 5 runs (16 atoms, 72 k-points, spin-polarised): from 28 s (1 step) to 51 s (3 steps) on 16 vCPUs (AMD EPYC), summing to 3.4 min.", "r²SCAN+rVV10 single point with band energies, 3 runs (16 atoms, 72 k-points, bands at 28 k-points, spin-polarised): 28 to 33 s each on 16 vCPUs (AMD EPYC), summing to 91 s.", "Together these used 78 vCPU-minutes."]}}